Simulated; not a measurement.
{"formula": "C10H14MnO9", "space_group": "P-1", "property": "band gap", "method": {"name": "HSE06, without phonons or spin–orbit coupling", "program": "dft", "known_error": "We have no test on such salts of divalent manganese, and in our tests on ten ionic halides without moments, to which it gave 4 to 6 eV, HSE06 was 1.1 to 2.6 eV narrower than the measured band gap."}, "notes": ["Whether the gap is direct is judged in the zone of the magnetic cell, which is twice as large as the crystal's primitive cell and folds its bands.", "Excitations within a partly filled d shell can absorb light far below this gap.", "The remaining notes are on the crystal's structure and ground state.", "r²SCAN+rVV10 can choose the wrong magnetic order, or give one to a crystal that really has none."], "structure": {"cell": {"a": 4.747, "b": 5.528, "c": 22.382, "alpha": 86.47, "beta": 85.23, "gamma": 86.29}, "sites": [["Mn", "1a", 0, 0, 0], ["Mn", "1f", 0.5, 0, 0.5], ["H", "2i", 0.004, 0.5167, 0.3338], ["H", "2i", 0.0455, 0.3037, 0.5064], ["H", "2i", 0.1093, 0.8924, 0.8489], ["H", "2i", 0.0944, 0.9633, 0.4164], ["H", "2i", 0.1477, 0.2189, 0.7675], ["H", "2i", 0.148, 0.4803, 0.2318], ["H", "2i", 0.1557, 0.6041, 0.1183], ["H", "2i", 0.2323, 0.6225, 0.7099], ["H", "2i", 0.2233, 0.5295, 0.9574], ["H", "2i", 0.2886, 0.3937, 0.4574], ["H", "2i", 0.303, 0.7739, 0.172], ["H", "2i", 0.325, 0.7387, 0.4116], ["H", "2i", 0.432, 0.7335, 0.9611], ["H", "2i", 0.4651, 0.8036, 0.3136], ["C", "2i", 0.1088, 0.648, 0.6706], ["C", "2i", 0.278, 0.885, 0.8132], ["C", "2i", 0.3105, 0.6851, 0.6151], ["C", "2i", 0.2866, 0.1452, 0.2782], ["C", "2i", 0.3018, 0.0654, 0.7676], ["C", "2i", 0.3024, 0.3284, 0.2323], ["C", "2i", 0.3523, 0.6715, 0.1317], ["C", "2i", 0.479, 0.6892, 0.8131], ["C", "2i", 0.4738, 0.8466, 0.0828], ["C", "2i", 0.482, 0.9456, 0.2781], ["O", "2i", 0.0851, 0.1469, 0.3248], ["O", "2i", 0.2428, 0.8501, 0.5764], ["O", "2i", 0.2461, 0.3323, 0.4994], ["O", "2i", 0.253, 0.6726, 0.979], ["O", "2i", 0.2262, 0.8545, 0.4384], ["O", "2i", 0.2753, 0.1984, 0.9384], ["O", "2i", 0.3149, 0.0276, 0.0671], ["O", "2i", 0.4399, 0.5199, 0.8591], ["O", "2i", 0.4694, 0.4533, 0.3884]], "relaxed_in": "r²SCAN+rVV10", "starting_structure": "a measured one from the Crystallography Open Database"}, "values": {"band_gap_eV": 4.61, "gap_type": "direct", "least_direct_gap_eV": 4.61}, "ground_state": {"method": "r²SCAN+rVV10", "program": "dft", "energy_above_hull_meV_per_atom": 166, "band_gap_eV": 2.83, "magnetic_order": "antiferromagnetic"}, "notes_on_the_results": {"notes": ["The remaining notes are on the crystal's structure and ground state.", "Its volume ends 7% smaller than in the measured structure from which it began. The calculation leaves out thermal and zero-point expansion."]}, "run_times": {"this_property": ["HSE06 single point with band energies (136 atoms, 6 k-points, bands at 3 k-points, spin-polarised): 2.2 min on 32 vCPUs (AMD EPYC)."]}}